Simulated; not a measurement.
{"material": "amorphous In₅₂Sn₄₈ oxide", "family": "amorphous oxide semiconductors", "design": {"base": "In", "second": "Sn", "second_percent": 48, "third": null, "third_percent": 0, "fourth": null, "fourth_percent": 0}, "nominal_atomic_percent": {"In": 18.98, "O": 63.5, "Sn": 17.52}, "method": "The learned potential PET-MAD-S 1.6 cooled 6 melts of about 100 atoms (starting temperature 3300 to 3900 K) at 74 to 87 K/ps, with its pressure corrected to DFT's, to 45% of their starting temperature, and then to 300 K in a few ps. r²SCAN+rVV10 then relaxed each glass's atoms and volume at 0 K. Springs kept the hot anions from pairing. So fast a quench leaves more disorder than a real glass has, and the composition may really crystallise or unmix. VASP then calculated the cells in r²SCAN+rVV10 at one k-point, without spin. A cell counts as relaxed if no force is over 0.15 eV/Å. A learned potential proposes how the ions follow a strain or a field, and directions in which it slides are pinned. That can leave one cell's modulus a fifth too high. The moduli are Voigt's averages, an upper bound. Neighbours are counted within 1.32 times the cation's usual distance to its three nearest anions, and their means are over the cations. The mean bond length averages each kind of bond's median. The formation energy is from the elements' crystals and molecules, whose runs had their own cutoff and k-meshes, with no correction. The electrons' responses are plain r²SCAN's. ε∞ is from our DFT code, by perturbation theory on a 3×3×3 mesh, with the cells as VASP had relaxed them. The ions' part of κ is VASP's, with Born charges from a finite field at one k-point. The spectrum is VASP's, of independent electrons on a 3×3×3 mesh, with the empty bands raised by HSE06's shift. Tauc's line is fitted where α is 30,000 to 200,000 per cm, and no gap is given where it ends well below the cells' lowest transitions. The index is at 633 nm, from our DFT code's ε∞, with that spectrum's dispersion.", "check_against_measurements": {"summary": "Against measurements on dense films and bulk glasses of oxides and oxynitrides, this method's mean error, and its root-mean-square error in a change, were: density 1% low and 5% (45 cases); Young's modulus 18% low and 21% (29 cases); index 1% high and 3% (34 cases); dielectric constant κ 3% low and 37% (76 cases); Tauc gap 13% low and 23% (31 cases, and 1 with no value). Over amorphous materials of all sorts, they were 1% high and 2% for 50 bond lengths, and 1% high and 13% for 53 coordination numbers. No formation energy or thermal conductivity was compared. Those cases had ε∞ from VASP's finite field at one k-point, so the index and κ with our DFT code's ε∞ haven't been compared with measurements.", "properties": {"density": {"bar": "met", "least_change_taken_as_resolved": "12%"}, "Young's modulus": {"bar": "missed, with an error in a change of 21% (23% among films), against a bar of 11% and 64% for predicting no change", "least_change_taken_as_resolved": "26%"}, "refractive index": {"bar": "missed, with an error in a change of 4.1% among films, against a bar of 3.5% and 19% for predicting no change", "least_change_taken_as_resolved": "7%"}, "dielectric constant κ": {"bar": "missed, with an error in a change of 37% (45% among films), against a bar of 15% and 90% for predicting no change", "least_change_taken_as_resolved": "57%"}, "mean bond length": {"bar": "missed, with an error in a change of 2.7% among films, against a bar of 2% and 22% for predicting no change", "least_change_taken_as_resolved": "4%"}, "mean coordination number": {"bar": "missed, with an error in a change of 13% (15% among films), against a bar of 10% and 69% for predicting no change", "least_change_taken_as_resolved": "17%"}}}, "density_g_per_cm3": {"mean": 6.74, "standard_error": 0.027, "cells": 6}, "youngs_modulus_gpa": {"mean": 117.605, "standard_error": 3.836, "cells": 6}, "refractive_index": {"mean": 2.174, "standard_error": 0.011, "cells": 4}, "static_dielectric_constant": {"mean": 16.028, "standard_error": 0.265, "cells": 4}, "mean_coordination": {"mean": 5.744, "standard_error": 0.035, "cells": 6}, "mean_bond_length_angstrom": {"mean": 2.112, "standard_error": 0.002, "cells": 6}, "formation_energy_ev_per_atom": {"mean": -1.772, "standard_error": 0.007, "cells": 6}, "reuss_lower_bound_on_youngs_modulus_gpa": 108.395, "neighbours": {"In": {"O": {"number": 5.719, "median_distance_angstrom": 2.161}}, "O": {"In": {"number": 1.711, "median_distance_angstrom": 2.161}, "Sn": {"number": 1.591, "median_distance_angstrom": 2.061}}, "Sn": {"O": {"number": 5.771, "median_distance_angstrom": 2.061}}}, "notes_on_the_results": {"remarks": ["HSE06's highest filled and lowest empty levels at Γ, which may be a defect's, lie 2.20, 2.05, 1.87, 2.17 eV apart in the cells. It puts the six levels on each side of the gap 1.10 eV further apart, on average, than r²SCAN does.", "No Tauc gap is given, since the fitted line ends below the cells' lowest transitions.", "The cells' own indices are 2.173, 2.165, 2.205, 2.152, and those cells' mean density is 6.775 g/cm³.", "These cells' mean spectrum absorbs at the index's wavelength (α is about 1,000 cm⁻¹), so that figure is the real part."]}, "run_times": ["melt and quench on the learned potential PET-MAD-S 1.6, 6 runs (96 to 104 atoms): 10,281 to 15,500 s each on 4 vCPUs (AMD EPYC).", "r²SCAN response to a field in our DFT code, 4 runs (96 to 104 atoms): 29 to 34 s each on one H100."]}